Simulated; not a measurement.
{"formula": "Mg2Ir5B2As", "space_group": "P4/mbm", "property": "orbital make-up of the electronic states", "method": {"name": "r²SCAN, with Löwdin's projections of the states", "program": "our DFT code", "known_error": "In our tests on 61 crystals, our DFT code and VASP agreed within 0.05 eV on a centre and 1 point on a share nine times in ten, but another choice of orbitals often changes a share by 10 to 60% of itself, and typically moves a centre by 0.1 eV, or by 0.3 for an early metal's d and 0.7 for a metal's p."}, "notes": ["Our DFT code projects the states on free atoms' orbitals, made orthogonal by Löwdin's method, and our own script averages over energy, so counts and shares are approximate.", "A shell's centre is the mean energy of the middle 80% of its filled states, over all its element's atoms, and its marks are the means around their 10% and 90% points. Its count includes its share of the bonds, so a formally empty shell has one too.", "Energies are from the Fermi level, and states are counted down to −12 eV, or −17 for B 2p, As 4s and As 4p. A shell may have gaps between its marks, so its centre is a mean and needn't be a level. Weight in a distant band can pull a mark far out, and the centre too.", "Densities of states are of both spins, and are converged to about 5%, except beside narrow peaks and in dips. Those at the Fermi level are averaged over about 0.1 eV, so beside a steep edge they take in its tail.", "The rest of the states lies in shells that aren't named, such as most elements' outer s, or in no orbital, as between the atoms. Most metals' empty p shells aren't projected on, so their neighbours' counts and shares take in part of that weight.", "These states are calculated without spin–orbit coupling, which would split Ir 5d."], "values": {"filled_shells": {"Ir 5d": {"electrons_per_atom": 8.1, "centre_eV": -3.67, "lower_mark_eV": -6.7, "upper_mark_eV": -1.4}, "B 2p": {"electrons_per_atom": 2.6, "centre_eV": -5.7, "lower_mark_eV": -8.2, "upper_mark_eV": -2.1}, "As 4s": {"electrons_per_atom": 1.6, "centre_eV": -12.8, "lower_mark_eV": -14.7, "upper_mark_eV": -4.9}, "As 4p": {"electrons_per_atom": 3.5, "centre_eV": -5.88, "lower_mark_eV": -8.7, "upper_mark_eV": -2.0}}, "states_at_the_fermi_level_per_eV_per_atom": 0.27, "mean_states_per_eV_per_atom_in_ranges_from_the_fermi_level": {"−1.5 to 0 eV": 0.37, "−0.3 to 0 eV": 0.26, "0 to 0.3 eV": 0.24, "0 to 1.5 eV": 0.36}, "shares_at_the_fermi_level_percent": {"Ir 5d": 58, "As 4p": 9, "B 2p": 7, "As 4s": 5, "the rest": 20}, "states_at_the_fermi_level_per_eV_per_atom_of_its_element": {"Ir 5d": 0.31, "B 2p": 0.09, "As 4s": 0.14, "As 4p": 0.25}}, "structure": {"cell": {"a": 9.393, "c": 2.963}, "sites": [["Mg", "4g", 0.1747, 0.6747, 0], ["Ir", "2c", 0, 0.5, 0.5], ["Ir", "8j", 0.0734, 0.215, 0.5], ["B", "4g", 0.3748, 0.8748, 0], ["As", "2a", 0, 0, 0]], "relaxed_in": "r²SCAN", "starting_structure": "a calculated one from the Materials Project"}, "ground_state": {"method": "r²SCAN", "program": "our DFT code", "energy_above_hull_meV_per_atom": 22, "magnetic_order": "none"}, "notes_on_the_results": {"notes": ["Within 1.5 eV of the Fermi level the density of states, per eV and atom and averaged over about 0.1 eV, is highest (0.78) at the lower end of that range. Within 1.5 eV of the Fermi level it is lowest (0.20) at −0.60 eV."]}, "run_times": {"this_property": ["Our DFT code, r²SCAN single point with density of states (20 atoms, 192 k-points, 1,078-point k-mesh for the density of states): 34 s on 16 vCPUs (AMD EPYC)."]}}